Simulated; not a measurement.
{"material": "TiN(001) on ZrO₂(001) (tetragonal zirconia structure)", "family": "metal films on oxides and halides", "design": {"metal": "TiN(001)", "substrate": "t-ZrO2(001)"}, "interface": "TiN(001) on ZrO₂(001) (tetragonal zirconia structure)", "metal_structure": "rock salt", "model": "A clean film on a clean face, at 0 K. It is strained to a common cell with at least six of its atoms to a layer, and never to a smaller one or a multiple of that, even where the two lattices match, so it usually meets the face at many different sites. The work of adhesion is the work to part them, or twice the metal's surface energy if that is less. The contact angle follows from it by the Young–Dupré equation.", "method": "r²SCAN+rVV10 with PAW at 450 eV, in the DFT code. The learned potential PET-MAD searched for the face's reconstruction and the film's placing, and DFT relaxed the lowest that it found, with the ceramic's lower half held and the film's outer layers rigid. There is no dipole correction. Each material's crystal and surface energy, and an insulator's band edges, were calculated once beforehand, and aren't among this design's timed runs.", "check_against_measurements": {"summary": "The work of adhesion was compared with published wetting, mostly read at second hand (Harding 1970, Ogino 1973, Li 1992, Gladkikh 2015, and others). Nearly all is of liquid drops, whose works were divided by 0.78, the median ratio of the liquids' measured tensions to the calculated surface energies. On 46 pairs, changes were 0.73 J/m² off, against 0.84 for predicting none, but changes of substrate alone were no better than predicting none, and Fe, Co and Ni on silica came out about 1 J/m² too low. So the least change is supported only for a change of metal. A single contact angle, fitted to all pairs, does better, at 0.60. Pairs that reacted in the laboratory were left out, though some are allowed here, such as Ti on MgO. The angle was not scored, and the height and the barrier are unchecked. Three pairs that were found later, on Y₂O₃ and BaTiO₃, were missed by 0.4 to 0.6 J/m², and leave those figures nearly as they are. Only 16 of the listed crystals were compared, so the rest are unchecked, as are films of Sb, Bi and compounds.", "properties": {"work of adhesion": {"bar": "missed, with an error in a change of 0.73 J/m² where at most 0.45 was allowed, and 73% of signs right where 80% were needed", "least_change_taken_as_resolved": "0.8 J/m²"}}, "failed": {"a work of adhesion's change between two substrates": "an error in a change of 0.68 J/m², against a bar of 0.45 and 0.60 for predicting no change"}}, "known_limit": "The work to part is the strained film's, while the metal's surface energy is the unstrained one. The contact angle, the cap on the work of adhesion and any interface energy therefore mix the two, and may be biased where the strain changes the film's area by over 5%, as it does in this cell. The size of that bias wasn't calculated.", "warnings": ["The film is perfectly ordered, and none of its elements is let gather at a face. Its contact angle is only formal."], "work_of_adhesion_J_per_m2": 1.19, "work_to_part_J_per_m2": 1.19, "work_to_part_before_sides_relax_J_per_m2": 2.85, "work_to_part_by_PET_MAD_J_per_m2": 0.59, "given_back_as_sides_relax_J_per_m2": {"film": 0.48, "ceramic": 1.19}, "contact_angle_degrees": 110, "metal_surface_energy_J_per_m2": 1.78, "ceramic_surface_energy_mean_of_both_faces_J_per_m2": 1.67, "first_layer_above_highest_ceramic_atom_angstrom": 1.99, "first_layer_to_nearest_ceramic_atom": {"N–O": {"least_angstrom": 2.63, "mean_angstrom": 2.78, "film_atoms": 8, "film_atoms_near_the_least": 8, "near_means_within_angstrom": 0.35}, "N–Zr": {"least_angstrom": 2.61, "mean_angstrom": 3.33, "film_atoms": 8, "film_atoms_near_the_least": 2, "near_means_within_angstrom": 0.35}, "Ti–O": {"least_angstrom": 1.91, "mean_angstrom": 2.5, "film_atoms": 8, "film_atoms_near_the_least": 5, "near_means_within_angstrom": 0.35}, "Ti–Zr": {"least_angstrom": 3.09, "mean_angstrom": 3.35, "film_atoms": 8, "film_atoms_near_the_least": 7, "near_means_within_angstrom": 0.35}}, "in_the_top_angstrom_of_a_cell_of_the_bare_face": "1 O and 1 Zr", "area_angstrom2": 64.6, "film_principal_strains": [-0.0491, -0.0491], "angle_as_laid_between_film_shortest_in_plane_bond_and_face_shortest_repeat_degrees": 26.6, "k_mesh": [3, 3, 1], "electron_barrier_with_HSE06_edges_eV": 1.13, "ceramic_HSE06_gap_on_its_mesh_eV": 5.71, "barrier_range_over_the_middle_atoms_eV": 0.44, "barrier_definition": "The bulk's HSE06 conduction edge, lined up on the electrostatic potential at the slab's middle atoms, less the slab's r²SCAN+rVV10 Fermi level. The range is the span of those atoms' line-ups. That span is between single sites of a thin, relaxed slab, and isn't the mean's error. In 173 test designs the innermost atoms alone moved the mean by at most about 0.25 eV.", "bulk_HSE06_and_r2SCAN_edges_seconds_on_16_CPUs": 43, "structure_relaxed_by_PET_MAD": {"cell_angstrom": [[3.593, 7.187, 0.0], [-7.187, 3.593, 0.0], [0.0, 0.0, 29.65]], "elements": ["O", "O", "O", "O", "O", "Zr", "Zr", "Zr", "Zr", "Zr", "O", "O", "O", "O", "O", "O", "O", "O", "O", "O", "Zr", "Zr", "Zr", "Zr", "Zr", "O", "O", "O", "O", "O", "O", "O", "O", "O", "O", "Zr", "Zr", "Zr", "Zr", "Zr", "O", "O", "O", "O", "O", "O", "O", "O", "O", "O", "Zr", "Zr", "Zr", "Zr", "Zr", "O", "O", "O", "O", "O", "Ti", "Ti", "Ti", "Ti", "Ti", "Ti", "Ti", "Ti", "N", "N", "N", "N", "N", "N", "N", "N", "Ti", "Ti", "Ti", "Ti", "Ti", "Ti", "Ti", "Ti", "N", "N", "N", "N", "N", "N", "N", "N", "Ti", "Ti", "Ti", "Ti", "Ti", "Ti", "Ti", "Ti", "N", "N", "N", "N", "N", "N", "N", "N", "Ti", "Ti", "Ti", "Ti", "Ti", "Ti", "Ti", "Ti", "N", "N", "N", "N", "N", "N", "N", "N"], "positions_angstrom": [[-1.832, 3.592, 5.5], [-1.832, 7.185, 5.5], [-5.426, 3.592, 5.5], [1.761, 3.592, 5.5], [1.761, 7.185, 5.5], [-3.631, 3.592, 6.444], [-3.631, 7.185, 6.444], [3.556, 7.185, 6.444], [-0.037, 3.592, 6.444], [-0.037, 7.185, 6.444], [-3.624, 5.389, 7.387], [-3.624, 8.982, 7.387], [-0.031, 1.795, 7.387], [-0.031, 5.389, 7.387], [-0.031, 8.982, 7.387], [-1.818, 3.592, 8.101], [-1.818, 7.186, 8.101], [-5.412, 3.592, 8.101], [1.775, 3.592, 8.101], [1.775, 7.186, 8.101], [-1.796, 5.389, 9.085], [-1.796, 8.983, 9.085], [-5.389, 5.389, 9.085], [1.798, 5.389, 9.085], [-1.796, 1.796, 9.085], [-3.594, 5.39, 10.118], [-3.594, 8.984, 10.118], [-0.0, 1.797, 10.118], [-0.0, 5.39, 10.118], [-3.594, 1.797, 10.118], [-1.818, 3.586, 10.758], [-1.813, 7.209, 10.748], [-5.395, 3.592, 10.741], [1.783, 3.599, 10.798], [1.789, 7.181, 10.767], [-3.595, 3.609, 11.704], [-3.58, 7.204, 11.704], [-3.583, 10.774, 11.682], [-0.02, 3.616, 11.716], [-0.002, 7.17, 11.694], [-3.798, 5.414, 12.745], [-3.85, 8.989, 12.753], [-0.213, 1.785, 12.743], [-0.366, 5.4, 12.645], [-0.135, 8.977, 12.747], [-2.007, 3.597, 13.476], [-2.022, 7.228, 13.461], [-5.586, 3.58, 13.379], [1.474, 3.634, 13.551], [1.516, 7.139, 13.503], [-1.918, 5.413, 14.318], [-1.771, 9.023, 14.333], [-5.578, 5.37, 14.322], [1.836, 5.392, 14.435], [-1.898, 1.775, 14.321], [-3.914, 5.455, 15.396], [-3.476, 8.938, 15.414], [-0.177, 1.432, 15.373], [-0.118, 5.468, 15.192], [-0.044, 9.292, 15.394], [-0.961, 12.561, 17.632], [-0.124, 9.824, 17.612], [-4.596, 14.362, 17.894], [-3.714, 11.697, 17.598], [-2.874, 8.964, 17.648], [1.684, 13.451, 17.904], [-6.433, 10.749, 17.891], [-1.93, 15.253, 17.908], [0.822, 11.643, 17.646], [-5.512, 12.557, 17.665], [-2.791, 13.489, 17.624], [-1.917, 10.763, 17.502], [-1.048, 8.034, 17.637], [-3.717, 16.148, 17.793], [-4.664, 9.877, 17.631], [-0.122, 14.356, 17.696], [-0.124, 14.353, 19.891], [0.751, 11.641, 19.869], [-3.718, 16.149, 19.941], [-2.804, 13.427, 19.869], [-1.921, 10.76, 19.746], [-1.038, 8.091, 19.871], [-5.514, 12.555, 19.863], [-4.594, 9.878, 19.862], [-1.018, 12.55, 19.812], [-0.128, 9.859, 19.805], [-4.612, 14.347, 19.898], [-3.71, 11.659, 19.801], [-2.821, 8.969, 19.819], [1.67, 13.453, 19.904], [-6.414, 10.764, 19.896], [-1.916, 15.252, 19.906], [-1.021, 12.557, 22.037], [-0.122, 9.862, 22.037], [-4.614, 14.354, 22.037], [-3.716, 11.659, 22.037], [-2.817, 8.964, 22.037], [1.674, 13.456, 22.037], [-6.411, 10.76, 22.037], [-1.919, 15.252, 22.037], [0.776, 11.659, 22.037], [-5.513, 12.557, 22.037], [-2.818, 13.456, 22.037], [-1.919, 10.76, 22.037], [-1.021, 8.065, 22.037], [-3.716, 16.151, 22.037], [-4.614, 9.862, 22.037], [-0.122, 14.354, 22.037], [-0.122, 14.354, 24.15], [0.776, 11.659, 24.15], [-3.716, 16.151, 24.15], [-2.817, 13.456, 24.15], [-1.919, 10.76, 24.15], [-1.021, 8.065, 24.15], [-5.513, 12.557, 24.15], [-4.614, 9.862, 24.15], [-1.021, 12.557, 24.15], [-0.122, 9.862, 24.15], [-4.614, 14.354, 24.15], [-3.716, 11.659, 24.15], [-2.817, 8.964, 24.15], [1.674, 13.456, 24.15], [-6.411, 10.76, 24.15], [-1.919, 15.252, 24.15]]}, "structure_relaxed_by_DFT": {"cell_angstrom": [[3.593, 7.187, 0.0], [-7.187, 3.593, 0.0], [0.0, 0.0, 29.65]], "elements": ["O", "O", "O", "O", "O", "Zr", "Zr", "Zr", "Zr", "Zr", "O", "O", "O", "O", "O", "O", "O", "O", "O", "O", "Zr", "Zr", "Zr", "Zr", "Zr", "O", "O", "O", "O", "O", "O", "O", "O", "O", "O", "Zr", "Zr", "Zr", "Zr", "Zr", "O", "O", "O", "O", "O", "O", "O", "O", "O", "O", "Zr", "Zr", "Zr", "Zr", "Zr", "O", "O", "O", "O", "O", "Ti", "Ti", "Ti", "Ti", "Ti", "Ti", "Ti", "Ti", "N", "N", "N", "N", "N", "N", "N", "N", "Ti", "Ti", "Ti", "Ti", "Ti", "Ti", "Ti", "Ti", "N", "N", "N", "N", "N", "N", "N", "N", "Ti", "Ti", "Ti", "Ti", "Ti", "Ti", "Ti", "Ti", "N", "N", "N", "N", "N", "N", "N", "N", "Ti", "Ti", "Ti", "Ti", "Ti", "Ti", "Ti", "Ti", "N", "N", "N", "N", "N", "N", "N", "N"], "positions_angstrom": [[-1.832, 3.592, 5.5], [-1.832, 7.185, 5.5], [-5.426, 3.592, 5.5], [1.761, 3.592, 5.5], [1.761, 7.185, 5.5], [-3.631, 3.592, 6.444], [-3.631, 7.185, 6.444], [3.556, 7.185, 6.444], [-0.037, 3.592, 6.444], [-0.037, 7.185, 6.444], [-3.624, 5.389, 7.387], [-3.624, 8.982, 7.387], [-0.031, 1.795, 7.387], [-0.031, 5.389, 7.387], [-0.031, 8.982, 7.387], [-1.818, 3.592, 8.101], [-1.818, 7.186, 8.101], [-5.412, 3.592, 8.101], [1.775, 3.592, 8.101], [1.775, 7.186, 8.101], [-1.796, 5.389, 9.085], [-1.796, 8.983, 9.085], [-5.389, 5.389, 9.085], [1.798, 5.389, 9.085], [-1.796, 1.796, 9.085], [-3.594, 5.39, 10.118], [-3.594, 8.984, 10.118], [0.0, 1.797, 10.118], [0.0, 5.39, 10.118], [-3.594, 1.797, 10.118], [-1.796, 3.603, 10.707], [-1.796, 7.184, 10.702], [-5.404, 3.587, 10.67], [1.772, 3.62, 10.8], [1.792, 7.182, 10.592], [-3.615, 3.569, 11.701], [-3.557, 7.208, 11.715], [-3.618, 10.889, 11.685], [-0.037, 3.662, 11.786], [0.049, 7.108, 11.693], [-3.63, 5.402, 12.644], [-3.597, 9.042, 12.714], [-0.077, 1.892, 12.786], [-0.218, 5.39, 12.814], [-0.157, 8.891, 12.695], [-2.072, 3.485, 13.332], [-1.977, 7.141, 13.402], [-5.475, 3.715, 13.284], [1.68, 3.712, 13.589], [1.807, 7.197, 13.041], [-2.21, 5.279, 14.197], [-1.774, 9.057, 14.118], [-5.896, 5.465, 14.49], [2.094, 5.578, 14.338], [-2.019, 1.609, 14.48], [-4.043, 5.223, 15.244], [-3.336, 8.669, 15.315], [-0.272, 0.601, 15.152], [0.739, 6.844, 15.223], [-0.181, 9.458, 15.281], [-0.958, 12.284, 17.254], [-0.144, 9.574, 17.295], [-4.583, 14.105, 17.221], [-3.708, 11.384, 17.21], [-2.866, 8.661, 17.295], [1.684, 13.167, 17.484], [-6.441, 10.458, 17.133], [-1.932, 14.954, 17.465], [0.796, 11.359, 17.392], [-5.52, 12.282, 17.194], [-2.77, 13.192, 17.001], [-1.927, 10.47, 17.3], [-1.047, 7.771, 17.364], [-3.714, 15.879, 17.366], [-4.652, 9.593, 17.393], [-0.114, 14.071, 17.448], [-0.134, 14.065, 19.543], [0.772, 11.34, 19.481], [-3.718, 15.854, 19.516], [-2.834, 13.145, 19.325], [-1.934, 10.481, 19.439], [-1.013, 7.8, 19.498], [-5.507, 12.273, 19.383], [-4.626, 9.603, 19.482], [-1.028, 12.268, 19.5], [-0.128, 9.573, 19.511], [-4.614, 14.056, 19.491], [-3.722, 11.377, 19.484], [-2.829, 8.68, 19.512], [1.67, 13.164, 19.529], [-6.422, 10.478, 19.528], [-1.929, 14.959, 19.522], [-1.03, 12.269, 21.704], [-0.132, 9.574, 21.704], [-4.623, 14.066, 21.704], [-3.725, 11.371, 21.704], [-2.827, 8.676, 21.704], [1.665, 13.168, 21.704], [-6.42, 10.472, 21.704], [-1.928, 14.964, 21.704], [0.767, 11.371, 21.704], [-5.522, 12.269, 21.704], [-2.827, 13.168, 21.704], [-1.928, 10.472, 21.704], [-1.03, 7.777, 21.704], [-3.725, 15.863, 21.704], [-4.623, 9.574, 21.704], [-0.132, 14.066, 21.704], [-0.132, 14.066, 23.817], [0.767, 11.371, 23.817], [-3.725, 15.863, 23.817], [-2.827, 13.168, 23.817], [-1.928, 10.472, 23.817], [-1.03, 7.777, 23.817], [-5.522, 12.269, 23.817], [-4.623, 9.574, 23.817], [-1.03, 12.269, 23.817], [-0.132, 9.574, 23.817], [-4.623, 14.066, 23.817], [-3.725, 11.371, 23.817], [-2.827, 8.676, 23.817], [1.665, 13.168, 23.817], [-6.42, 10.472, 23.817], [-1.928, 14.964, 23.817]]}, "notes_on_the_results": {"warnings": ["Relaxed from where they part, the two sides would give 1.42 J/m². The work to part is less, since a side lies lower when it's relaxed as it was first made."]}, "run_times": ["search of a film's placings with PET-MAD (124 atoms): 122 s on 16 vCPUs (AMD EPYC).", "r²SCAN+rVV10 relaxation of a slab, 6 runs (60 to 124 atoms): 42 to 1,789 s each on 16 vCPUs (AMD EPYC, Intel Xeon).", "r²SCAN+rVV10 levels of a slab (124 atoms): 51 s on 16 vCPUs (AMD EPYC)."]}